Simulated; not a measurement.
{"formula": "GeAt4O12", "space_group": "P-1", "property": "point defect", "of": {"defect": "N on O's site", "site": ["O", "2i", 0.1894, 0.0426, 0.1934]}, "method": {"name": "HSE06 supercell at one k-point, with the atoms held where r²SCAN left them after a search in PBEsol, and corrected for its size", "program": "VASP 6.6.1, with our DFT code for the band gap and the permittivities, and pydefect 0.10.1 for the correction", "known_error": "Only two deep acceptors' levels were checked, which were 0.06 and 0.13 eV deeper than measured."}, "notes": ["The remaining notes are on the crystal's structure and ground state.", "Nearly all the compounds of At from which the hull is built are copies of like elements' compounds, so a missing competing phase is likelier than usual.", "Spin–orbit coupling, left out unless a result names it, is strong in At. In our r²SCAN tests it raised four astatides' formation energies by 0.2 eV per At atom, lowered KAtF₄'s by as much, and narrowed the astatides' gaps by up to 0.9 eV.", "The gap in r²SCAN is typically 20 to 30% too narrow, by our tests.", "With spin–orbit coupling a gap in r²SCAN is usually too narrow, so it needn't be nearer the real one than the gap without."], "caution": "Some of these results are doubtful; see the notes after them.", "values": {"host_band_gap_eV": 3.3, "stable_charges": [3, 2, -1], "further_charges_may_be_stable": true, "transition_levels": [{"charges": "+3/+2", "above_valence_band_eV": 1.17, "below_conduction_band_eV": 2.13}, {"charges": "+2/-1", "above_valence_band_eV": 1.33, "below_conduction_band_eV": 1.97}]}, "structure": {"cell": {"a": 5.065, "b": 6.019, "c": 8.132, "alpha": 88.39, "beta": 87.1, "gamma": 89.83}, "sites": [["Ge", "1a", 0, 0, 0], ["At", "2i", 0.0113, 0.7181, 0.3345], ["At", "2i", 0.4894, 0.7794, 0.728], ["O", "2i", 0.1593, 0.2391, 0.8773], ["O", "2i", 0.1894, 0.0426, 0.1934], ["O", "2i", 0.179, 0.5712, 0.6087], ["O", "2i", 0.2694, 0.1092, 0.5484], ["O", "2i", 0.2723, 0.8001, 0.9319], ["O", "2i", 0.3437, 0.4954, 0.2167]], "relaxed_in": "r²SCAN", "starting_structure": "a guess, made by putting other elements into another crystal's structure, with its cell estimated from like compounds, by learned potentials and a fit to DFT's volumes"}, "ground_state": {"method": "r²SCAN", "program": "our DFT code", "energy_above_hull_meV_per_atom": 58, "magnetic_order": "none"}, "notes_on_the_results": {"notes": ["Charges from +3 to −1 were calculated, in a supercell of 68 atoms whose images lie 10.1 Å apart. There, at one mean-value k-point, away from Γ, VASP relaxed 22 defect structures with PBEsol, and then, with r²SCAN, the best at each charge that the defect held. A relaxation stops, often at its first step in the second functional, once it is predicted to gain under 4 meV more in the first or 8 meV in the second, and that gain is counted. One that runs out of steps may have up to 50 meV left. The size correction (after Kumagai and Oba) uses a static permittivity of 14 to 34 by axis. Of three sites it is on the one that is lowest at a charge of −1, by 0.29 and 0.46 eV in PBEsol. Its other charges were started only there, and on another site its levels may differ. Of the six sites that O has, only three were calculated.", "VASP then ran HSE06 on five of the defect's structures and on the perfect cell, with the atoms held. Those are the states that were stable in r²SCAN or might become so, and the hybrid hasn't tested any other charge. The valence-band top is the perfect cell's highest level, moved by r²SCAN's step from its k-point to the true top, and the gap of 3.3 eV is HSE06's by our DFT code. These values leave out spin–orbit coupling, which narrows the ground state's gap by 0.44 eV.", "As the Fermi level rises through the gap, the defect's charge goes from +3 to +2, then −1. (+3/+2) lies 1.17 eV above the valence-band top and 2.13 eV below the conduction-band bottom. (+2/−1) lies 1.33 eV above the valence-band top and 1.97 eV below the conduction-band bottom. It takes more than one electron at once (negative U), and there the charge +1 lies 1.10 eV higher and 0 lies 0.20 eV higher.", "Counting from the valence-band top, the study from r²SCAN's energies, in the same gap, has (+3/−1) at 1.25 eV.", "At a charge of −1, it has 1 Ge at 1.92 Å and 2 At at 2.04 to 2.19 Å, where O had 1 Ge at 1.91 Å and 2 At at 2.09 to 2.39 Å. At a charge of +2, with one unpaired electron and 81% of the atoms' spin on one O and one N, it has 2 O at 1.28 to 1.38 Å and 1 Ge at 1.89 Å, where O had 1 Ge at 1.91 Å and 2 At at 2.09 to 2.39 Å (of which 2 At are now 2.86 to 3.78 Å away), and lies 2.0 Å off the site, and one Ge atom has moved 0.9 Å away from the defect's site. At a charge of +3, it has 2 O at 1.32 to 1.52 Å and 1 Ge at 1.89 Å, where O had 1 Ge at 1.91 Å and 2 At at 2.09 to 2.39 Å (of which 2 At are now 2.61 to 3.35 Å away), and lies 1.3 Å off the site, and one Ge atom has moved 0.8 Å off its site.", "At a charge of +2, HSE06 leaves a force of 1.6 eV/Å, net of any in the perfect cell, on an atom, so that state might gain up to some tenths of an eV by relaxing.", "At a charge of 0 and −1 at least one starting structure didn't settle, or rearranged the whole cell, and is left out.", "No charge more positive than +3 was calculated, though it may reach one, so a level may be missing. At a charge of +2 it has moved so far that it is really an interstitial beside a vacancy. Only the nearest neighbours are listed, so longer bonds may be left out.", "HSE06 often makes so wide a gap too narrow, by a few tenths of an eV or, in the widest, by over 2 eV, so levels may lie further from one edge or both than is given, and one just inside the true gap may be missed."]}, "run_times": {"this_property": ["Our DFT code, r²SCAN single point (17 atoms, 40 k-points): 19 s on 4 vCPUs (Intel Xeon).", "Our DFT code, HSE06 single point with band energies (17 atoms, 40 k-points, bands at 2 k-points): 2.3 min on 16 vCPUs (Intel Xeon).", "Our DFT code, r²SCAN single point with band energies (17 atoms, 80 k-points, bands at 4 k-points): 17 s on 16 vCPUs (Intel Xeon).", "Our DFT code, r²SCAN DFPT Γ-point phonons, permittivity and Born charges with their ground state (17 atoms, 72 k-points, 384-point k-mesh for the field's response in a reduced basis): 45 min on 16 vCPUs (Intel Xeon).", "pydefect, finite-size charge corrections, 27 runs: 2 to 3 s each on 4 vCPUs, summing to 62 s.", "Its runs, timed or not, include those on the perfect crystal, and the semilocal search for the defect's structures."]}}